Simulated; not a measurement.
{"formula": "CaHfPt2", "space_group": "P4/mmm", "property": "surface energy and work function", "of": {"face": "(0 0 1)", "termination": "half a plane of Ca, with Pt at 2.11 Å beneath it as cut"}, "method": {"name": "r²SCAN on a slab", "program": "dft", "known_error": "In our r²SCAN tests, work functions were 0.2 eV too low on average and up to 0.7 (37 faces of 16 crystals), and five elements' mean surface energies within 21% of measurement; compounds' are untested."}, "notes": ["The surface stress is rough: in our test on one face of a metal, it went from 0.8 to 1.9 N/m with the mesh and the thickness.", "The cut leaves half of one plane on each side, and a face that ends in a whole plane can have very different values.", "The cut breaks 35.9 Ca–Pt (3.17 Å) and 17.9 Ca–Ca (3.34 Å) bonds per nm², for the two new faces together.", "The slab is bare and stoichiometric. A learned potential (PET-OMat) chose its cut and starting positions, from which r²SCAN relaxed it. A reconstruction may have been missed, and no other thickness was tried.", "The values leave out spin–orbit coupling."], "values": {"surface_energy_J_per_m2": 1.06, "work_function_eV": 2.03, "tensile_surface_stress_averaged_over_directions_N_per_m": 1.3, "outer_atoms_move_out_from_slab_middle_A": {"Ca": -0.29}}, "structure": {"cell": {"a": 3.339, "c": 7.18}, "sites": [["Ca", "1a", 0, 0, 0], ["Hf", "1b", 0, 0, 0.5], ["Pt", "2h", 0.5, 0.5, 0.2939]], "relaxed_in": "r²SCAN", "starting_structure": "a calculated one from the Open Quantum Materials Database", "slab": {"atoms": 16, "thickness_A": 14.4, "surface_cell": {"a": 4.72, "b": 4.72, "gamma": 90.0}}}, "ground_state": {"method": "r²SCAN", "program": "dft", "energy_above_hull_meV_per_atom": 11, "magnetic_order": "none"}, "run_times": {"this_property": ["The learned potential PET-OMat, first guess at the structure, which DFT may not use (4 atoms): 5 s on 4 vCPUs (AMD EPYC).", "The learned potential PET-OMat, screening and relaxations of candidate slabs, 3 runs (at most 112 atoms): from 26 s (1 face) to 87 s (14 faces) on 16 vCPUs, summing to 2.5 min.", "r²SCAN relaxation in a fixed cell, 3 runs (cell with vacuum): from 25 s (16 atoms, 64 k-points, 4 steps) to 62 s (40 atoms, 36 k-points, 4 steps) on 16 vCPUs, summing to 2.1 min.", "r²SCAN single point, 4 runs: from 19 s (16 atoms, 144 k-points, cell with vacuum) to 78 s (40 atoms, 72 k-points, cell with vacuum) on 16 vCPUs (AMD EPYC), summing to 2.6 min.", "r²SCAN single point, 2 runs: 53 s (8 atoms, 1,440 k-points) and 73 s (4 atoms, 2,754 k-points) on 4 vCPUs (Intel Xeon).", "Together these used 2.1 vCPU-hours.", "These runs were for 3 cuts of its faces together."]}}